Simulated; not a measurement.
{"material": "amorphous SiO₂/largely crystalline HfO₂ with an oxide layer of 50% Eu and 50% Lu, at 10.9×10¹⁴ cations/cm²", "family": "thinner and thicker dipole layers between amorphous silica and largely crystalline hafnia", "design": {"dopant": "Eu", "codopant": "Lu", "share": 50, "cations": 12}, "added_cations_1e14_per_cm2": {"Eu": 5.44, "Lu": 5.44}, "method": "Learned potentials made this structure. NEP89 quenched the two films, and PET-MAD relaxed them, and then, with every mass set to 25 u, melted the middle of the stack at 5000 K, held it at 3200 K for 4.5 ps, cooled it to 1400 K in 9 ps and then to 100 K, and relaxed it. r²SCAN in VASP at 420 eV (PAW, Γ point, dipole correction) then relaxed it for up to 12 steps, towards 0.12 eV/Å. Atoms tagged 0 stayed where the potentials put them, and those tagged 2 moved as one body. A threshold shift is the vacuum step of a blank, which is the same stack with a layer of HfO₂, less this stack's. The learned potential is poor for open 4f shells, so it melted Y in place of Eu, and only the DFT relaxation tells the two apart. There Eu is trivalent, with its 4f electrons held in the core, so their levels are left out of the gap. Our DFT code has no PAW file of Eu, Gd or Yb with 4f in the core, so VASP calculated these cells. The undoped ones are our DFT code's. The blank's layer has as many cations as this one. What HSE06 adds to the blank is taken from a blank with eight. No cell was tested for whether bonds still join the silica to the hafnia.", "check_against_measurements": "At this dose the method failed its check. With La, Al and Y, mean shifts from the blank were 0.37 V off, where predicting no shift gives 0.29, though the three came out in the measured order. From the stack with no layer, which wasn't the check's zero, they were 0.20 V off. The measured values were interpolated or scaled from other doses, and the other elements and quantities are unchecked at this one. No measured shift was compared for Eu. No measured shift was compared for Lu.", "limits": "There is no silicon channel, gate metal or fixed charge, and the layer was put at the interface by hand. The potentials have no explicit long-range electrostatics. PET-MAD's energies favour large dipoles more than r²SCAN's do, so it probably exaggerates differences between layers. The slab's free faces can set its gap. The melt's height is fixed by an assumed volume for each oxide, which the added thickness mostly repeats.", "note": "This is one small glass. Its step scatters from glass to glass by 0.6 to 1.2 V, depending on the layer, so only the mean of many is a prediction. A state's shares are of its weight inside VASP's PAW spheres, and another division would give other shares.", "zero_of_the_shifts": "The blank only adds HfO₂ to HfO₂, which should shift nothing, yet its vacuum step lies 0.41 ± 0.05 V from that of the stack with no layer, for an unknown cause. So the zero of these shifts is unsure by about that much, and those from the blank were mostly more negative than the measured ones.", "threshold_shift_of_all_cells_V": {"mean": -0.545, "standard_error": 0.083, "cells": 128, "mean_from_the_stack_with_no_layer": -0.135}, "r2SCAN": {"vacuum_step_hafnia_less_silica_eV": -0.528, "slab_gap_eV": 4.158, "highest_filled_state_shares": {"O": 0.91, "Si": 0.0, "Hf": 0.02, "Lu": 0.05, "Eu": 0.02}, "lowest_empty_state_shares": {"O": 0.41, "Si": 0.2, "Hf": 0.0, "Lu": 0.13, "Eu": 0.27}, "threshold_shift_V": -1.022, "largest_force_left_eV_per_angstrom": 0.374, "dopants": {"Eu": {"effective_coordination_number": 5.05, "oxygen_bond_angstrom": 2.3, "share_of_its_oxygens_on_Si": 0.72, "share_of_its_oxygens_on_Hf": 0.16}, "Lu": {"effective_coordination_number": 4.79, "oxygen_bond_angstrom": 2.165, "share_of_its_oxygens_on_Si": 0.48, "share_of_its_oxygens_on_Hf": 0.4}}, "Si_O_Si_bridges": 38, "oxygens_on_one_Si": 20, "O_O_bonds": 0}, "structure_from_the_learned_potentials": {"cell_angstrom": [10.5, 10.5, 31.0], "elements": "O Si Si O O O Si O O O O Si O Si Si O Si Si O O O Si Si O O O O O O O O O Si O O O Si Si O O O Si O O O O Si O Si O Si O O O O Si O O Si Si O O Si Si O O Si O Si O O O Hf O O Hf O O Hf O O O Hf Hf Hf O O Hf O O Hf O O Hf O O O Hf O O O O O O Hf Hf O O O O O O O O O O O Hf Hf O O O O O O Hf Hf O O Hf O O Hf Hf Hf O O O O Hf O Hf Hf Hf O Lu O O Eu Eu Eu Eu O Lu O O O Eu Lu O O O O O Lu O Lu O Lu O O O Eu O", "tags": "110111100111101011111011101101111001010000000011000001100111110010010000122122112221122122111222111111122111211212221221112122122211222221111221111111111111111111111111111111", "positions_angstrom": [[1.018, 2.334, 10.04], [1.758, 8.065, 9.665], [0.545, 3.571, 9.07], [0.952, 3.588, 14.177], [0.17, 4.714, 10.195], [6.922, 3.427, 12.705], [4.921, 1.429, 14.785], [4.433, 6.752, 5.483], [5.133, 9.379, 5.979], [7.672, 1.632, 9.007], [4.867, 5.52, 9.714], [7.104, 3.413, 14.369], [7.346, 6.721, 13.459], [8.955, 9.348, 7.119], [3.569, 9.784, 16.224], [5.259, 4.156, 5.539], [0.588, 5.886, 11.3], [8.242, 7.692, 14.465], [3.771, 6.355, 13.964], [7.249, 10.05, 10.026], [8.549, 6.493, 9.98], [8.358, 6.497, 8.373], [2.854, 7.672, 14.283], [8.754, 3.608, 14.49], [3.901, 2.702, 15.024], [4.256, 7.725, 7.92], [9.141, 6.744, 15.54], [6.333, 4.538, 15.215], [6.817, 6.023, 8.297], [3.962, 8.521, 15.177], [2.652, 9.185, 10.362], [9.286, 8.677, 13.767], [6.319, 0.784, 9.419], [9.848, 2.943, 8.095], [9.446, 10.3, 8.333], [9.95, 5.785, 12.518], [4.066, 5.213, 5.917], [0.268, 1.62, 11.328], [5.896, 3.523, 7.949], [5.955, 1.586, 6.024], [10.474, 4.151, 5.806], [6.244, 3.152, 6.403], [1.408, 8.662, 8.156], [2.59, 8.597, 5.916], [10.284, 9.016, 6.194], [8.441, 7.936, 7.693], [5.869, 3.088, 11.436], [9.637, 0.615, 10.761], [6.064, 0.06, 6.637], [7.864, 3.404, 6.217], [1.165, 8.214, 6.623], [2.559, 4.74, 5.469], [1.379, 4.453, 7.972], [5.618, 1.645, 10.637], [9.894, 2.62, 12.297], [1.242, 4.994, 6.421], [0.971, 6.608, 6.452], [2.532, 6.629, 9.479], [10.085, 2.755, 13.906], [8.619, 0.383, 9.561], [7.135, 8.286, 15.507], [6.766, 4.077, 10.394], [9.262, 3.897, 6.881], [3.867, 6.323, 8.71], [1.312, 0.894, 12.309], [5.434, 0.229, 8.137], [4.122, 8.143, 6.322], [0.591, 7.409, 10.638], [6.134, 4.733, 9.01], [9.126, 5.378, 7.523], [7.634, 10.082, 6.48], [3.843, 5.244, 7.516], [3.794, 2.328, 19.994], [5.584, 7.677, 23.714], [5.583, 10.4, 23.521], [0.531, 2.168, 19.969], [9.084, 7.676, 23.713], [7.336, 5.19, 25.475], [0.31, 7.634, 20.126], [5.497, 3.52, 19.607], [9.086, 10.4, 23.521], [0.333, 2.75, 25.525], [9.084, 3.897, 25.102], [9.061, 5.012, 21.434], [7.185, 2.096, 19.588], [3.833, 5.191, 25.476], [9.082, 2.426, 23.713], [3.86, 7.593, 20.419], [3.833, 7.999, 25.528], [7.333, 2.749, 25.531], [9.065, 10.276, 21.344], [0.41, 1.081, 21.823], [9.014, 6.312, 19.926], [9.085, 9.146, 25.104], [0.334, 7.998, 25.527], [0.335, 10.441, 25.478], [0.263, 9.1, 21.618], [2.104, 4.883, 21.304], [7.109, 7.92, 18.182], [7.523, 0.466, 18.174], [7.309, 6.228, 21.902], [5.477, 8.813, 19.937], [2.153, 0.927, 19.851], [0.333, 5.191, 25.476], [2.084, 3.896, 25.102], [7.313, 7.569, 20.163], [3.768, 6.276, 21.914], [0.273, 2.143, 17.901], [7.334, 10.439, 25.478], [3.874, 1.081, 21.814], [7.444, 3.018, 17.832], [9.086, 5.15, 23.518], [3.879, 3.782, 21.521], [2.085, 10.399, 23.521], [5.584, 5.151, 23.52], [5.584, 2.426, 23.715], [7.235, 1.057, 21.782], [5.584, 3.897, 25.103], [7.333, 6.562, 24.002], [2.368, 6.162, 19.729], [7.542, 3.767, 21.007], [0.434, 6.298, 21.78], [2.084, 2.425, 23.713], [9.119, 1.383, 19.983], [3.834, 2.75, 25.528], [3.834, 1.31, 24.004], [5.683, 4.808, 21.318], [7.334, 7.998, 25.53], [2.083, 5.15, 23.519], [2.084, 9.146, 25.103], [0.15, 3.803, 21.188], [3.852, 9.032, 21.836], [0.333, 6.561, 24.001], [5.585, 9.147, 25.104], [0.332, 1.31, 24.003], [2.084, 7.677, 23.711], [3.834, 10.44, 25.479], [2.241, 0.094, 15.821], [3.772, 2.601, 17.863], [2.085, 10.136, 21.436], [7.377, 9.048, 21.563], [7.333, 1.311, 24.004], [3.833, 6.562, 24.002], [5.573, 10.245, 21.453], [4.865, 0.338, 16.069], [8.034, 5.627, 11.762], [3.786, 9.057, 17.634], [1.466, 4.757, 16.43], [0.354, 9.868, 14.619], [5.605, 6.677, 15.326], [3.136, 10.308, 12.058], [3.104, 4.264, 13.352], [2.246, 8.753, 13.269], [5.428, 3.883, 17.389], [0.416, 7.37, 18.105], [10.085, 1.456, 14.85], [1.61, 7.271, 15.261], [2.321, 6.415, 17.456], [0.264, 5.639, 14.804], [5.437, 0.9, 19.69], [2.112, 3.493, 19.768], [4.444, 3.554, 11.903], [2.139, 8.636, 20.016], [9.738, 9.901, 16.48], [5.894, 9.707, 18.025], [5.567, 6.293, 20.005], [9.015, 1.358, 16.984], [1.901, 5.484, 12.138], [9.062, 8.156, 17.358], [4.507, 5.794, 16.995], [6.511, 1.978, 14.889], [9.158, 8.865, 19.703], [2.028, 2.585, 16.586], [4.6, 0.689, 13.414]]}, "structure_after_r2SCAN": {"cell_angstrom": [10.5, 10.5, 31.0], "elements": "O Si Si O O O Si O O O O Si O Si Si O Si Si O O O Si Si O O O O O O O O O Si O O O Si Si O O O Si O O O O Si O Si O Si O O O O Si O O Si Si O O Si Si O O Si O Si O O O Hf O O Hf O O Hf O O O Hf Hf Hf O O Hf O O Hf O O Hf O O O Hf O O O O O O Hf Hf O O O O O O O O O O O Hf Hf O O O O O O Hf Hf O O Hf O O Hf Hf Hf O O O O Hf O Hf Hf Hf O Lu O O Eu Eu Eu Eu O Lu O O O Eu Lu O O O O O Lu O Lu O Lu O O O Eu O", "tags": "110111100111101011111011101101111001010000000011000001100111110010010000122122112221122122111222111111122111211212221221112122122211222221111221111111111111111111111111111111", "positions_angstrom": [[1.053, 2.298, 9.957], [1.8, 8.122, 9.657], [0.545, 3.571, 9.07], [0.916, 3.611, 13.971], [0.299, 4.728, 10.205], [6.799, 3.397, 12.635], [5.125, 1.374, 14.597], [4.433, 6.752, 5.483], [5.133, 9.379, 5.979], [7.688, 1.608, 9.059], [4.882, 5.543, 9.709], [7.148, 3.424, 14.26], [7.37, 6.881, 13.253], [8.955, 9.348, 7.119], [3.681, 9.807, 16.005], [5.259, 4.156, 5.539], [0.563, 5.975, 11.261], [8.382, 7.894, 14.12], [4.028, 6.486, 13.684], [7.255, 9.999, 10.016], [8.592, 6.436, 9.96], [8.358, 6.497, 8.373], [3.066, 7.795, 13.902], [8.766, 3.717, 14.235], [4.056, 2.614, 14.698], [4.256, 7.725, 7.92], [9.287, 6.884, 15.134], [6.396, 4.587, 15.054], [6.817, 6.023, 8.297], [4.087, 8.556, 14.971], [2.73, 9.28, 10.218], [9.428, 8.782, 13.313], [6.334, 0.741, 9.416], [9.848, 2.943, 8.095], [9.446, 10.3, 8.333], [9.849, 5.818, 12.376], [4.066, 5.213, 5.917], [0.288, 1.62, 11.251], [5.896, 3.523, 7.949], [5.955, 1.586, 6.024], [10.474, 4.151, 5.806], [6.244, 3.152, 6.403], [1.408, 8.662, 8.156], [2.59, 8.597, 5.916], [10.284, 9.016, 6.194], [8.441, 7.936, 7.693], [5.77, 3.045, 11.383], [9.694, 0.545, 10.75], [6.064, 0.06, 6.637], [7.864, 3.404, 6.217], [1.165, 8.214, 6.623], [2.559, 4.74, 5.469], [1.379, 4.453, 7.972], [5.545, 1.582, 10.578], [9.859, 2.687, 12.074], [1.242, 4.994, 6.421], [0.971, 6.608, 6.452], [2.553, 6.658, 9.508], [10.054, 2.812, 13.693], [8.636, 0.338, 9.589], [7.368, 8.59, 15.2], [6.718, 4.025, 10.366], [9.262, 3.897, 6.881], [3.867, 6.323, 8.71], [1.359, 0.975, 12.258], [5.434, 0.229, 8.137], [4.122, 8.143, 6.322], [0.598, 7.49, 10.598], [6.134, 4.733, 9.01], [9.126, 5.378, 7.523], [7.634, 10.082, 6.48], [3.843, 5.244, 7.516], [3.998, 2.218, 19.578], [5.792, 7.562, 23.188], [5.791, 10.285, 22.995], [0.721, 2.075, 19.533], [9.292, 7.562, 23.187], [7.544, 5.076, 24.95], [0.488, 7.511, 19.65], [5.743, 3.35, 19.293], [9.294, 10.285, 22.995], [0.541, 2.635, 25.0], [9.292, 3.783, 24.576], [9.267, 4.899, 20.94], [7.375, 1.946, 19.211], [4.041, 5.076, 24.95], [9.29, 2.311, 23.187], [4.069, 7.477, 19.905], [4.041, 7.884, 25.002], [7.541, 2.634, 25.005], [9.261, 10.139, 20.841], [0.619, 0.958, 21.332], [9.206, 6.188, 19.432], [9.293, 9.032, 24.578], [0.542, 7.884, 25.001], [0.543, 10.327, 24.952], [0.454, 8.993, 21.102], [2.306, 4.786, 20.794], [7.26, 7.738, 17.681], [7.709, 0.308, 17.795], [7.517, 6.124, 21.396], [5.709, 8.654, 19.473], [2.349, 0.829, 19.364], [0.541, 5.077, 24.95], [2.292, 3.782, 24.576], [7.506, 7.429, 19.671], [3.978, 6.177, 21.398], [0.417, 2.188, 17.511], [7.542, 10.325, 24.952], [4.071, 0.96, 21.329], [7.653, 2.928, 17.495], [9.294, 5.036, 22.992], [4.051, 3.694, 21.05], [2.293, 10.285, 22.995], [5.792, 5.036, 22.994], [5.792, 2.311, 23.189], [7.427, 0.935, 21.258], [5.792, 3.783, 24.577], [7.541, 6.447, 23.476], [2.566, 6.053, 19.234], [7.775, 3.648, 20.581], [0.633, 6.19, 21.28], [2.292, 2.31, 23.187], [9.338, 1.249, 19.503], [4.042, 2.635, 25.002], [4.042, 1.196, 23.478], [5.893, 4.695, 20.875], [7.542, 7.884, 25.004], [2.291, 5.036, 22.993], [2.292, 9.032, 24.577], [0.354, 3.712, 20.698], [4.048, 8.924, 21.306], [0.541, 6.446, 23.475], [5.793, 9.032, 24.578], [0.54, 1.196, 23.477], [2.292, 7.562, 23.185], [4.042, 10.326, 24.953], [2.407, 0.181, 15.597], [4.089, 2.617, 17.502], [2.278, 10.016, 20.923], [7.58, 8.931, 21.064], [7.541, 1.196, 23.478], [4.041, 6.447, 23.476], [5.77, 10.099, 20.954], [5.015, 0.305, 15.883], [7.947, 5.639, 11.712], [3.901, 8.98, 17.366], [2.028, 4.895, 15.722], [0.561, 9.921, 14.214], [5.861, 6.848, 15.204], [3.357, 10.653, 11.74], [3.188, 4.384, 13.431], [2.602, 8.963, 12.921], [5.684, 3.958, 17.197], [0.551, 7.284, 17.645], [9.983, 1.459, 14.541], [1.713, 7.468, 14.779], [2.592, 6.613, 16.972], [0.423, 5.788, 14.355], [5.607, 0.759, 19.225], [2.314, 3.375, 19.284], [4.302, 3.476, 11.753], [2.319, 8.498, 19.546], [10.023, 9.907, 16.174], [6.105, 9.595, 17.59], [5.785, 6.124, 19.518], [9.192, 1.28, 16.67], [1.775, 5.747, 12.326], [9.248, 8.199, 16.977], [4.756, 5.85, 16.838], [6.666, 1.985, 14.831], [9.323, 8.728, 19.225], [2.264, 2.647, 16.322], [4.972, 0.611, 13.209]]}, "run_times": ["melt and quench of 2 cells with the learned potential PET-MAD, 64 runs (174 atoms): 2,977 to 5,186 s each on 4 vCPUs (AMD EPYC, Intel Xeon).", "r²SCAN relaxation in VASP, 128 runs (174 atoms): 2,202 to 7,858 s each on 16 vCPUs (AMD EPYC, Intel Xeon).", "HSE06 single point in VASP, 4 runs (174 atoms): 1,638 to 2,605 s each on 16 vCPUs (AMD EPYC, Intel Xeon)."]}